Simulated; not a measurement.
{"formula": "Ca2PdSn6", "space_group": "Amm2", "property": "optical response and colour of a metal", "method": {"name": "r²SCAN", "program": "dft", "known_error": "In our tests on 21 metals, its reflectance near 633 nm missed the measured one by 4 percentage points in the median, but by 19 to 28 in copper, TiN and AuAl₂, and in an earlier test by 38 in VN."}, "notes": ["The spectrum is that of independent particles, without local fields or spin–orbit coupling. The free electrons' damping isn't calculated, but taken as 0.1 eV. The transitions between bands are smeared by 0.1 eV, and their lifetimes, which would smooth peaks and dips, are left out.", "A reflectance is a flat surface's at normal incidence, and the colour is that of its mirror reflection in daylight. They and ε are means over polarisations. The film is free-standing and has that mean ε, and the sunlight is AM1.5G. The sphere is far smaller than the wavelength, and a value for a range is a mean over photon energy.", "The lowest plasmon is taken as the first energy at which ε₁ rises through zero with an ε₂ under 2, or under 5 if that zero is sharp. The strongest peak of energy loss can lie far higher. Over 8 eV ε₁ often grazes zero, so the plasmon can be many eV wide, and another zero could have counted. Its energy hasn't been tested against measurement.", "The remaining notes are on the crystal's structure and ground state.", "r²SCAN puts grey tin, the reference for Sn, about 0.1 eV per atom too far below white tin, the metal (against the real difference in Mehl et al., arXiv:2010.07168). So a metal's formation energy can be about 0.1 eV too high for each Sn atom, as our fit to measured intermetallics also finds, with a wide scatter. That changes its energy above the hull only where elemental Sn is a competing phase."], "values": {"unscreened_plasma_energy_of_free_electrons_eV": 4.74, "least_unscreened_plasma_energy_over_polarisations_eV": 2.3, "polarisation_of_plasmon_and_onset": "along a", "lowest_plasmon_eV": 12.96, "interband_onset_eV": null, "reflectance_percent": {"450 nm": 56, "550 nm": 61, "633 nm": 62, "650 nm": 62}, "permittivity_at_633_nm": {"ε1": -4.0, "ε2": 19}, "interband_ε2": {"0.5 eV": 47, "0.75 eV": 38, "1 eV": 37, "1.25 eV": 27, "1.5 eV": 23, "2 eV": 19, "3 eV": 12, "5 eV": 6.3}, "plasmonic_quality_−ε1/ε2_at_633_nm": 0.21, "colour_CIELAB": {"L*": 82, "a*": 0, "b*": 4, "C*": 4}, "sunlight_absorbed_by_an_opaque_piece_percent": 35, "daylight_through_a_10_nm_film_percent": 25, "width_of_hyperbolic_range_eV": 0.0, "absorption_of_a_small_sphere_in_water_um2_per_um3": {"400 to 700 nm": 19, "700 to 1350 nm": 4.1}, "mean_interband_ε2_from_800_to_2500_nm": 34}, "structure": {"cell": {"a": 4.49, "b": 4.427, "c": 24.456}, "sites": [["Ca", "2a", 0, 0, 0], ["Ca", "2a", 0, 0, 0.3375], ["Pd", "2b", 0.5, 0, 0.5539], ["Sn", "2a", 0, 0, 0.6136], ["Sn", "2a", 0, 0, 0.7316], ["Sn", "2b", 0.5, 0, 0.115], ["Sn", "2b", 0.5, 0, 0.2332], ["Sn", "2b", 0.5, 0, 0.4475], ["Sn", "2b", 0.5, 0, 0.8746]], "relaxed_in": "r²SCAN", "starting_structure": "a calculated one from the Alexandria database"}, "ground_state": {"method": "r²SCAN", "program": "dft", "energy_above_hull_meV_per_atom": 50, "magnetic_order": "none"}, "notes_on_the_results": {"notes": ["The free electrons' plasma energy is 4.74 eV (5.7 along a, 5.4 along b and 2.3 along c). The plasmon is given for light polarised along a, where the crystal conducts best. With the transitions between bands, the lowest plasmon lies at 12.96 eV, where that polarisation's ε₁ rises through zero and ε₂, with the free electrons' part, is 0.37.", "For light polarised along a, the ε₂ of the transitions between bands is already over 1 at 0.3 eV, the lowest energy that is looked at, so no onset is given. A clear window, in which it stays under 1 just above the plasmon, is looked for only where the plasmon lies under 5 eV.", "At 633 nm, by axis, ε is −10 + 11i along a, −8.0 + 20i along b and 6.3 + 27i along c. Depending on the polarisation, it reflects 68% along a, 62% along b and 55% along c, a contrast of 12 points by the unrounded values.", "The absorption of a small sphere of it in water has no strong, clear peak between 0.5 and 5 eV, but rises to 82 μm² per μm³ by 5 eV. The sphere's plasmon needs ε₁ near −3.5 and a small ε₂.", "From 0.49 eV to 2.27 eV, ε₁ is negative for one polarisation and positive for another. But to count as hyperbolic it has to be larger in size than ε₂ in both, and no such range is 0.05 eV wide. Within that stretch it comes nearest at 1.28 eV, where ε is −28 + 25i along a, −20 + 32i along b and 15 + 26i along c."]}, "run_times": {"this_property": ["r²SCAN single point with independent-particle optics (9 atoms, 240 k-points, 145 bands, k·p interpolation between the k-points): 4.0 min on 4 vCPUs (AMD EPYC)."]}}